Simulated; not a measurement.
{"material": "amorphous B₄₇N₄₁C₇H₅ at 2.951 g/cm³", "nominal_atomic_percent": {"B": 47.0, "C": 7.0, "H": 5.0, "N": 41.0}, "how_its_cells_were_made": "Learned potentials (NEPs) cooled 6 melts of about 104 atoms (starting temperature 4000 K) at 35 to 140 K/ps, at the stated density. Of several coolings of each, the amorphous one of lowest energy was annealed by the learned potential PET-MAD. The amorphous ones were 4 from NEP89. VASP, in r²SCAN+rVV10 without spin, then relaxed each glass's atoms at 0 K. Springs hindered gas molecules from forming while it was hot. The density is an input. So fast a quench leaves far more dangling bonds than a real film has, and the composition may really crystallise or unmix.", "cell": "Number 4 of 4. One cell's values scatter about the glass's.", "atoms_in_the_cell": {"B": 49, "C": 7, "H": 5, "N": 42}, "structure": {"method": "A learned potential's quench, last relaxed in r²SCAN+rVV10 by our DFT code.", "cubic_cell_side_angstrom": 8.79, "positions_angstrom": {"B": [[2.38, 7.67, 7.63], [0.71, 1.15, 5.54], [8.38, 7.41, 1.2], [4.36, 0.06, 1.7], [5.26, 1.0, 6.23], [6.04, 6.96, 1.58], [7.55, 0.55, 6.76], [1.28, 5.65, 1.57], [5.77, 5.44, 5.49], [0.34, 5.6, 4.14], [3.86, 1.31, 4.05], [0.36, 4.68, 8.29], [3.06, 2.24, 6.15], [3.98, 6.87, 5.14], [0.43, 1.2, 2.73], [4.4, 3.57, 7.29], [8.32, 8.26, 3.85], [8.09, 6.6, 5.41], [2.2, 3.0, 8.45], [1.6, 4.54, 3.98], [8.19, 4.11, 3.79], [5.52, 8.19, 8.26], [7.13, 6.01, 8.55], [0.29, 0.95, 0.73], [3.62, 1.01, 8.22], [7.24, 2.47, 2.09], [4.56, 6.13, 7.58], [6.18, 7.11, 3.95], [6.71, 0.49, 0.92], [6.24, 3.68, 5.68], [1.67, 2.32, 4.05], [5.24, 4.7, 0.75], [2.95, 5.24, 8.59], [0.81, 3.3, 1.82], [3.66, 6.51, 1.21], [0.13, 6.62, 6.82], [7.59, 4.86, 1.43], [5.79, 3.59, 3.11], [4.97, 2.25, 1.21], [1.61, 7.45, 5.22], [6.06, 0.56, 3.35], [1.89, 8.06, 1.74], [8.65, 3.75, 6.12], [3.75, 7.84, 3.42], [2.62, 1.67, 1.83], [3.24, 4.05, 2.08], [6.91, 3.57, 7.9], [0.97, 0.9, 7.99], [7.37, 1.81, 4.64]], "C": [[3.42, 4.04, 6.03], [3.87, 4.16, 4.66], [5.28, 4.11, 4.5], [2.15, 4.49, 6.42], [8.75, 0.94, 4.17], [1.06, 4.61, 5.54], [6.93, 8.15, 3.27]], "H": [[1.2, 2.34, 8.12], [7.09, 0.08, 7.75], [6.36, 6.99, 6.87], [4.61, 5.91, 3.37], [6.48, 4.91, 6.33]], "N": [[4.74, 6.81, 3.84], [0.34, 7.14, 4.4], [7.19, 3.99, 2.59], [1.86, 4.45, 7.86], [3.88, 1.27, 1.03], [6.51, 1.97, 3.38], [2.88, 7.68, 4.65], [4.35, 4.72, 8.29], [5.01, 6.01, 1.45], [5.83, 3.14, 7.02], [8.65, 2.11, 1.7], [8.01, 8.73, 0.9], [0.15, 0.75, 6.78], [6.65, 0.94, 5.74], [5.59, 8.29, 0.98], [6.33, 1.89, 1.0], [7.65, 3.34, 5.09], [3.29, 7.75, 1.94], [3.33, 6.73, 8.32], [8.51, 6.02, 8.01], [1.46, 0.61, 1.79], [2.33, 0.23, 7.99], [4.15, 1.52, 5.43], [1.47, 7.17, 6.6], [6.65, 4.54, 0.22], [2.71, 5.32, 1.35], [1.75, 2.06, 5.49], [6.76, 6.38, 4.97], [4.84, 0.38, 7.53], [0.82, 3.4, 3.37], [3.36, 2.4, 7.68], [0.31, 4.59, 1.14], [8.31, 3.65, 7.51], [0.95, 7.03, 1.52], [6.03, 6.84, 7.83], [4.56, 6.15, 6.13], [2.22, 3.02, 1.28], [4.74, 3.58, 1.82], [7.35, 6.4, 1.29], [2.79, 1.83, 3.32], [4.63, 0.36, 3.24], [3.04, 4.4, 3.64]]}}, "density": {"method": "It's an input.", "g_per_cm3": 2.95}, "pressure": {"method": "The static pressure at that density, in r²SCAN+rVV10 by our DFT code.", "known_error": "It was within 1.5 GPa of VASP's in 19 films. It depends on the quench, and isn't a prediction of a deposited film's stress.", "caution": "Some of these results are doubtful; see the notes after them.", "gpa": 13.7, "notes_on_the_results": {"caution": ["At this density the quenched network is strongly compressed, so the values below aren't those of a film that is free of stress."]}}, "thermal_conductivity": {"method": "Calculated by the harmonic theory of Allen and Feldman, in r²SCAN+rVV10 without spin, by our plane-wave PAW DFT code. That relaxed the cell's atoms again at its volume, to 0.003 eV/Å, and found its force constants by perturbation theory, at 500 eV and the k-point (¼, ¼, ¼). They were interpolated to 4×4×4 wavevectors, with the long-ranged forces of the Born charges. A mode's diffusivity sums its couplings to the others by the heat flux, and we gave that sum's delta function a Gaussian's standard deviation of 2.6 meV, which is four spacings of the lower half of the modes. The modes have Bose–Einstein statistics, and the structure is frozen at every temperature. Anharmonicity, the long free paths of sound waves, any electrons' heat and a film's interfaces are left out.", "known_error": "It failed its check, and can read far too low. For 17 films of silicon nitride, silicon and carbon at room temperature, it gave a median 0.7 of the measured value, and 0.4 to 1.0 for eight in ten. It told them apart no better than one constant does. Hydrogenated silicon came out at a third of the measured value, and a bulk diamond-like carbon at under a tenth. Three carbon films read 0.8 to 1.5 at room temperature, and 0.4 to 0.9 at 100 K.", "cautions": ["Some of these results are doubtful; see the notes after them."], "at_300_k_w_per_m_k": 2.19, "along_x_y_and_z_at_300_k_w_per_m_k": [2.83, 1.78, 1.96], "by_temperature_w_per_m_k": {"100 K": 0.481, "150 K": 0.921, "200 K": 1.38, "250 K": 1.81, "300 K": 2.19, "400 K": 2.76, "500 K": 3.15, "600 K": 3.42}, "notes_on_the_results": {"cautions": ["In this cell, halving or doubling the Gaussian changes the value at 300 K by 10%.", "In this cell, halving or doubling the Gaussian changes the value at 100 K by 34%."]}}, "dielectric_response": {"method": "Perturbation theory in r²SCAN+rVV10 by our DFT code, on a shifted 2×2×2 mesh, with the ions' part from the harmonic modes at Γ. One soft mode can dominate that part in a cell.", "known_error": "These weren't checked against measurements, and defect levels in a quenched cell's gap can inflate them. In 16 cells the electronic constant was a median 7% above that of a method in VASP, and the static one 11%.", "electronic_dielectric_constant": 5.61, "static_dielectric_constant": 10.0, "mean_born_charges_e": {"B": 2.0, "C": -0.96, "H": -0.07, "N": -2.17}}, "notes_on_the_results": {"remarks": ["2 of the 6 melts ended with crystallites or stacked layers, and are left out."]}, "run_times": ["r²SCAN+rVV10 relaxation, perturbation theory with a field and Allen–Feldman sums in our DFT code (103 atoms): 350 s on 16 vCPUs (AMD EPYC)."]}